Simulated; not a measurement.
{"formula": "Au2SbS2", "space_group": "C2/m", "property": "Mössbauer parameters", "of": {"nucleus": "197Au"}, "method": {"name": "r²SCAN+rVV10", "program": "dft", "known_error": "Those of linear gold(I) were 11 to 38% too small, and those of square-planar gold(III) up to 1.9 mm/s off, most of all where the measured one is near zero."}, "notes": ["Spin–orbit coupling is left out, which can move the gradients at and beside Au and Sb. In our tests it moved some heavy elements' by next to nothing, and Bi's in Bi₂Se₃ by over half.", "The line was fitted to shifts from −1.47 to +2.45 mm/s, so one outside that range may be further off.", "The remaining notes are on the crystal's structure and ground state.", "Without spin–orbit coupling, a narrow gap in r²SCAN+rVV10 of a compound of Sb, Te, Hg or Tl can be too wide as well as too narrow."], "values": {"sites": {"Au1": {"isomer_shift_mm_per_s": null, "quadrupole_splitting_mm_per_s": -5.48, "Vzz_1e21_V_per_m2": -50.5, "asymmetry": 0.37, "Vzz_axis": "towards a neighbouring S"}, "Au2": {"isomer_shift_mm_per_s": null, "quadrupole_splitting_mm_per_s": -5.4, "Vzz_1e21_V_per_m2": -50.9, "asymmetry": 0.02, "Vzz_axis": "towards a neighbouring S"}}}, "structure": {"cell": {"a": 6.506, "b": 14.528, "c": 5.139, "beta": 94.18}, "sites": [["Au", "4e", 0.25, 0.25, 0], ["Au", "4h", 0, 0.1323, 0.5], ["Sb", "4i", 0.2101, 0, 0.9407], ["S", "8j", 0.2046, 0.3746, 0.7256]], "relaxed_in": "r²SCAN+rVV10", "starting_structure": "a calculated one, made by putting other elements into a structure from the Materials Project or the Crystallography Open Database and relaxing it with the learned potential PET-OMat"}, "ground_state": {"method": "r²SCAN+rVV10", "program": "dft", "energy_above_hull_meV_per_atom": 34, "magnetic_order": "none"}, "notes_on_the_results": {"notes": ["The parameters are for atoms at rest. Velocities are for the γ ray of 77.3 keV. The splitting has the sign of eQVzz, for the ground level's tabulated quadrupole moment Q of +547 mb (Stone, IAEA, INDC(NDS)-0833, 2021). A site's number counts its element's sites in the structure's order.", "At Au1 the isomer shift comes out as +2.32 mm/s.", "At Au2 the isomer shift comes out as +2.78 mm/s.", "By Löwdin's projections in the DFT code, Au1's d orbitals hold 9.67 electrons, and dxy + dx²−y² − (dxz + dyz)/2 − dz² is +0.25, with z along the axis of Vzz; Au2's d orbitals hold 9.63 electrons, and dxy + dx²−y² − (dxz + dyz)/2 − dz² is +0.24, with z along the axis of Vzz. These counts move charge from anions to cations, so they compare only between sites with like neighbours, and to about 0.03 electron. A positive imbalance makes Vzz more positive, but uneven p orbitals, which aren't counted, often outweigh it.", "The isomer shift is against a source in Pt, from the density at the nucleus by a straight line that is fitted to the measured shifts of 12 sites. It misses those by nearly a fifth of their range, so the shift isn't given as a value."]}, "run_times": {"this_property": ["r²SCAN+rVV10 single point with electric field gradients (10 atoms, 162 k-points): 17 s on 4 vCPUs (Intel Xeon).", "r²SCAN+rVV10 single point (10 atoms, 162 k-points): 11 s on 16 vCPUs (AMD EPYC).", "Together these used 4.1 vCPU-minutes."]}}